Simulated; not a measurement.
{"formula": "Cd3SeS2", "space_group": "Fdd2", "property": "Pockels effect", "method": {"name": "r²SCAN perturbation theory for χ⁽²⁾, the Raman tensors and the Born charges, and r²SCAN+rVV10 finite displacements for the vibrations at Γ, in a clamped cell at 0 K and at low optical frequency", "program": "The DFT code, with our own scripts for combining those by Veithen, Gonze and Ghosez's formula", "known_error": "In our tests on three crystals whose gaps in r²SCAN are under 1.5 eV, CdSe's r was 0.9 times the measured one, GaAs's 1.4 times, and CuCl's had the wrong sign."}, "notes": ["r is in Voigt's notation, with x, y and z along a, b and c. Symmetry gives the entries that aren't listed, and all change sign in the inverted crystal.", "Each largest value is over all polarisations of the light and directions of the field. The field's sense, which isn't given, is the one that makes r positive, and its parts' signs follow that.", "A field E changes the refractive index n by −n³rE/2.", "The remaining notes are on the crystal's structure and ground state.", "The gap in r²SCAN+rVV10 is typically 20 to 30% too narrow, by our tests."], "structure": {"cell": {"a": 8.391, "b": 25.18, "c": 11.857}, "sites": [["Cd", "16b", 0.0003, 0.2462, 0], ["Cd", "16b", 0.007, 0.0815, 0.5045], ["Cd", "16b", 0.0073, 0.4174, 0.5066], ["Se", "16b", 0.0007, 0.3317, 0.1283], ["S", "8a", 0, 0, 0.1292], ["S", "8a", 0, 0, 0.6293], ["S", "16b", 0.0004, 0.1656, 0.1284]], "relaxed_in": "r²SCAN+rVV10", "starting_structure": "a calculated one from the Alexandria database"}, "values": {"largest_r_pm_per_V": 3.87, "largest_n3r_pm_per_V": 54.4, "largest_n3r_over_the_permittivity_along_the_field_pm_per_V": 5.87, "of_the_largest_r": {"light_polarised": "at θ = 55° from z and φ = 90° from x", "field": "at θ = 55° from z and φ = 90° from x", "electrons_part_pm_per_V": 2.67, "ions_part_pm_per_V": 1.2, "clamped_permittivity_along_the_field": 9.26, "vibrations_that_give_most": [{"frequency_cm-1": 177, "part_pm_per_V": 0.33, "kinetic_energy": "72% on Se and 27% on Cd"}, {"frequency_cm-1": 248, "part_pm_per_V": 0.32, "kinetic_energy": "83% on S and 14% on Cd"}, {"frequency_cm-1": 177, "part_pm_per_V": 0.16, "kinetic_energy": "65% on Se and 33% on Cd"}]}, "r_pm_per_V": {"r42": -3.35, "r23": -3.34, "r51": 3.34, "r13": 3.33, "r33": 0.01}, "electrons_parts_pm_per_V": {"r42": -2.31, "r23": -2.32, "r51": 2.3, "r13": 2.3, "r33": 0.0}, "ions_parts_pm_per_V": {"r42": -1.05, "r23": -1.03, "r51": 1.05, "r13": 1.04, "r33": 0.01}, "refractive_indices_for_light_polarised": {"along a": 2.415, "along b": 2.412, "along c": 2.416}}, "ground_state": {"method": "r²SCAN+rVV10", "program": "dft", "energy_above_hull_meV_per_atom": 5, "magnetic_order": "none"}, "notes_on_the_results": {"notes": ["The electrons' response keeps r²SCAN's own gap, which is about 1.4 eV on its k-mesh, though a mesh can miss the band edges. The cell is clamped, as above its acoustic resonances, so the part that a piezoelectric strain adds is left out.", "The product n³r is largest for about the same light and field as r.", "The ratio of n³r to the clamped permittivity along the field is largest for about the same light and field as r."]}, "run_times": {"this_property": ["r²SCAN DFPT Raman tensors and χ⁽²⁾ with their ground state (24 atoms, 4×4×4 k-mesh, 6×6×6 k-mesh for the density and further k-points of its own for the field's response): 38 min on 16 vCPUs (Intel Xeon).", "r²SCAN+rVV10 finite-difference Γ-point phonons with their ground state (24 atoms, 48 k-points): 8.5 min on 16 vCPUs (AMD EPYC).", "r²SCAN DFPT permittivity and Born charges with their ground state (24 atoms, 48 k-points, 160-point k-mesh for the density and further k-points of its own for the field's response): 4.7 min on 16 vCPUs (AMD EPYC).", "Together these used 14 vCPU-hours."]}}